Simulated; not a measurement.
{"formula": "Ba2ScAs2", "space_group": "Ibam", "property": "Bader charges", "method": {"name": "r²SCAN+rVV10, with Bader's analysis of the density", "program": "our DFT code", "known_error": "In our tests on over 100 crystals, our DFT code's and VASP's mean charges of an element differed by 0.01 e in the median, and by about 0.3 e at most, in perchlorates, where our DFT code's match a calculation with all the electrons."}, "notes": ["A Bader charge is not an oxidation state: in a salt it's usually smaller, and in an alloy it also counts how the atoms share the space.", "Our own script averages the atoms' charges, and gives any maximum of the density on a bond between two like atoms of a non-metal or metalloid to those atoms.", "Electrons between the atoms, as in an electride, count as an atom's unless the density has a maximum there."], "caution": "The crystal's structure or ground state is in some doubt; see the notes after the results.", "structure": {"cell": {"a": 7.226, "b": 13.37, "c": 6.655}, "sites": [["Ba", "8j", 0.1676, 0.353, 0], ["Sc", "4a", 0, 0, 0.25], ["As", "8j", 0.2117, 0.1078, 0]], "relaxed_in": "r²SCAN+rVV10", "starting_structure": "a calculated one from the Alexandria database"}, "values": {"mean_charges_e": {"Ba": 1.22, "Sc": 1.45, "As": -1.95}, "mean_basin_volumes_Å3": {"Ba": 31.0, "Sc": 12.7, "As": 43.0}}, "ground_state": {"method": "r²SCAN+rVV10", "program": "our DFT code", "energy_above_hull_meV_per_atom": 35, "magnetic_order": "antiferromagnetic"}, "notes_on_the_results": {"notes": ["The remaining notes are on the crystal's structure and ground state.", "DFT often gives a metal weak moments that the real one lacks, so this one's may not be real."]}, "run_times": {"this_property": ["Our DFT code, r²SCAN+rVV10 single point with Bader charges (20 atoms, 150 k-points, spin-polarised): 95 s on 16 vCPUs (AMD EPYC)."]}}